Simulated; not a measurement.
{"formula": "K2Sr2NpO6", "space_group": "C2/m", "property": "relaxed structure and formation energy", "method": {"name": "r²SCAN+U (U = 1 eV on Np)", "program": "dft", "known_error": "On 18 oxides and halides of Np and Pu in our tests, each left out of the fit of its elements' energies, it missed measured formation enthalpies by 0.04 eV per atom on average, but, partly against estimated enthalpies, it put some halides 0.05 to 0.27 too low."}, "notes": ["A learned potential took the relaxation's first steps, and DFT finished it. No distortion of lower symmetry was looked for, except any that an order of spins or orbitals brings, so the crystal may be unstable against one.", "The values with spin–orbit coupling rest on a further run, with no atom moved and the spins started along c. All the others leave it out.", "The hull is built from a list of measured and predicted phases of these elements, in the same method. Most of those were relaxed by a learned potential and then loosely by DFT, which in a few left the potential's cell as it was.", "The energies of the metals with a U, and of O₂, F₂ and Cl₂, each have a shift that is fitted to measured formation enthalpies.", "A label such as O1 counts that element's sites, in the structure's order.", "The formation energy is relative to bcc K, fcc Sr (ferromagnetic in r²SCAN, unlike the real metal; the moments lower that metal by about 8 meV per Sr atom), Np's fitted energy and O₂'s fitted energy.", "Our list of phases has no other structure of this formula, so none was compared.", "The moments on neptunium are the spins alone, without the orbital moment, which opposes the spin and is usually as large or larger. The real moments on neptunium, and their order, may be quite different, or they may vanish.", "Neptunium has no stable isotope, so this crystal is radioactive.", "The formation energy isn't corrected for spin–orbit coupling.", "In our tests on NpO₂ and PuO₂, the gap in r²SCAN+U was 0.9 to 1.4 eV too narrow (against the measured gaps in McCleskey et al., J. Appl. Phys. 113, 013515, 2013).", "With spin–orbit coupling a gap in r²SCAN+U is usually too narrow, so it needn't be nearer the real one than the gap without.", "r²SCAN+U can choose the wrong magnetic order, or give one to a crystal that really has none."], "caution": "Some of these results are doubtful; see the notes after them.", "structure": {"cell": {"a": 6.316, "b": 10.597, "c": 6.559, "beta": 107.88}, "sites": [["K", "4g", 0, 0.1677, 0], ["Sr", "4h", 0, 0.3375, 0.5], ["Np", "2c", 0, 0, 0.5], ["O", "4i", 0.213, 0, 0.3153], ["O", "8j", 0.195, 0.1458, 0.6788]], "relaxed_in": "r²SCAN+U (U = 1 eV on Np)", "before_relaxation": {"source": "a calculated one from the Alexandria database", "space_group": "C2/m", "cell": {"a": 6.355, "b": 10.695, "c": 6.645, "beta": 107.27}, "sites": [["K", "4g", 0, 0.1647, 0], ["Sr", "4h", 0, 0.337, 0.5], ["Np", "2c", 0, 0, 0.5], ["O", "4i", 0.2156, 0, 0.317], ["O", "8j", 0.1928, 0.1452, 0.6773]]}}, "values": {"formation_energy_eV_per_atom": -2.797, "energy_above_hull_meV_per_atom": 25, "band_gap_eV": 3.06, "gap_is_direct": true, "least_direct_gap_eV": 3.06, "density_g_per_cm3": 4.66, "volume_Å3_per_atom": 18.99, "magnetic_order": "ferromagnetic", "kind_of_order_is_decided_in_this_method": false, "net_moment_μB_per_formula_unit": 1.0, "band_gap_with_spin_orbit_eV": 2.75, "dimensions_of_bonding": 3, "is_polar": false, "nearest_neighbours_Å": {"Np–O": 2.07, "Sr–O": 2.48, "K–O": 2.75}, "neighbours": {"K": "6 O (2 at 2.75, 2 at 2.76 and 2 at 3.09 Å)", "Sr": "6 O (2 at 2.48, 2 at 2.52 and 2 at 2.55 Å)", "Np": "6 O (2 at 2.07 and 4 at 2.10 Å) [NpO₆ octahedron, angles 85 to 95°]", "O1": "1 Np at 2.07 Å, 2 Sr at 2.52 Å and 2 K at 2.75 Å", "O2": "1 Np at 2.10 Å, 2 Sr at 2.48 and 2.55 Å and 2 K at 2.76 and 3.09 Å"}, "shortest_distances_of_other_pairs_Å": {"Sr–Sr": 3.44, "K–K": 3.55, "Sr–Np": 3.58, "K–Np": 3.73, "K–Sr": 3.74}, "lowest_mixture_of_other_formulas": [{"formula": "K4NpO5", "space_group": "P-1", "share_of_atoms": 0.455, "formation_energy_eV_per_atom": -2.35, "structure_is_by_analogy": true}, {"formula": "Sr3NpO6", "space_group": "R-3", "share_of_atoms": 0.455, "formation_energy_eV_per_atom": -3.249, "structure_is_from": "Alexandria"}, {"formula": "SrO", "space_group": "Fm-3m", "share_of_atoms": 0.091, "formation_energy_eV_per_atom": -3.05, "structure_is_from": "the Materials Project"}], "energy_above_that_mixture_meV_per_atom": 25}, "notes_on_the_results": {"notes": ["The lowest orders that were compared lie within 1 meV per magnetic atom of each other, so in this method the crystal would order only below about 10 K, if at all, unless other pairs of spins couple more strongly.", "Through its 6 O, Sr shares edges with 3 Sr and 3 Np. Through its 6 O, Np shares edges with 6 Sr. That count leaves out K.", "The magnetic order is undecided, since the lowest states are too close to rank with confidence.", "Occupations of the f shells' natural orbitals, out of 1 for each spin, with U = 1 eV on Np: Np, majority 1.00, 0.38, 0.37, 0.35, 0.14, 0.13 × 2 and minority 0.28, 0.26, 0.24, 0.13, 0.12 × 2, 0.00. These 5f orbitals are found without spin–orbit coupling, which would mix them, so the real states are combinations of them.", "The electrons with a U may settle in several states, and this is the lowest that a search found in this cell.", "The band gap is direct, at the zone-boundary point k = (0, 1, 0). Both edges of the gap belong to the majority spin. The valence bands are as high at the zone-boundary point k = (0, 0, 0.5), to within 0.01 eV. Here k is in the reciprocal axes of the conventional cell."]}, "run_times": {"relaxation_and_ground_state": ["The learned potential PET-OMat, first guess at the structure, which DFT may not use (11 atoms): 7 s on 4 vCPUs (Intel Xeon).", "r²SCAN+U single point, 13 runs: from 14 s (11 atoms, 30 k-points, light settings) to 71 s (22 atoms, 21 k-points, spin-polarised, light settings) on 4 vCPUs (Intel Xeon), summing to 7.2 min.", "r²SCAN+U single point, 6 runs (spin-polarised): from 20 s (22 atoms, 18 k-points, light settings) to 79 s (22 atoms, 96 k-points) on 16 vCPUs (Intel Xeon), summing to 3.4 min.", "r²SCAN+U search for the lowest filling of the orbitals, 2 runs (11 atoms, 18 k-points, spin-polarised, light settings): 20 s to 2.2 min each on 4 vCPUs (Intel Xeon).", "r²SCAN+U relaxation (11 atoms, 45 k-points, spin-polarised, 7 steps): 68 s on 16 vCPUs (Intel Xeon).", "r²SCAN+U single point with band energies, 2 runs (11 atoms, 192 k-points, spin-polarised): 41 s (bands at 85 k-points) and 41 s (bands at 16 k-points) on 16 vCPUs.", "r²SCAN+U single point with band energies (11 atoms, 30 k-points, bands at 14 k-points, spin-polarised): 25 s on 4 vCPUs (Intel Xeon).", "r²SCAN+U+SOC single point with band energies, 2 runs (11 atoms, 30 k-points): 37 s (bands at 14 k-points) and 2.3 min (with a search for the band edges over many further k-points) on 16 vCPUs (Intel Xeon).", "Together these used 3.0 vCPU-hours."]}}